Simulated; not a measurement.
{"formula": "LaSbF8", "space_group": "P2_1/m", "property": "band gap under pressure", "method": {"name": "r²SCAN, from cells of slightly less and more volume with the shape and atoms relaxed, at 0 K", "program": "dft", "known_error": "In our tests of r²SCAN on nine mostly stiff crystals without moments, the gap's dE/d ln V was on average 1.0 eV from the measured one and its dE/dP 7 meV per GPa, though a soft crystal's error per GPa can be many times that."}, "notes": ["The slopes leave out spin–orbit coupling, which can change them.", "The remaining notes are on the crystal's structure and ground state.", "The gap of a halide in r²SCAN is typically 25 to 35% too narrow, by our tests."], "caution": "Some of these results are doubtful; see the notes after them.", "structure": {"cell": {"a": 6.434, "b": 6.782, "c": 7.307, "beta": 105.86}, "sites": [["La", "2e", 0.0855, 0.25, 0.415], ["Sb", "2e", 0.6945, 0.25, 0.8082], ["F", "2e", 0.4591, 0.25, 0.9086], ["F", "2e", 0.5089, 0.25, 0.5567], ["F", "2e", 0.8826, 0.25, 0.0611], ["F", "2e", 0.9497, 0.25, 0.7239], ["F", "4f", 0.1967, 0.5255, 0.6045], ["F", "4f", 0.2839, 0.0296, 0.2035]], "relaxed_in": "r²SCAN", "starting_structure": "a guess, made by putting other elements into another crystal's structure, and relaxing or resizing it with learned potentials"}, "values": {"gap_slope_with_pressure_meV_per_GPa": 4.3, "gap_slope_with_log_volume_eV": -0.13, "least_direct_gap_slope_with_log_volume_eV": -0.13, "hydrostatic_bulk_modulus_GPa": 30.4}, "ground_state": {"method": "r²SCAN", "program": "dft", "energy_above_hull_meV_per_atom": 0, "band_gap_eV": 5.07, "band_gap_with_spin_orbit_eV": 5.07, "magnetic_order": "none"}, "notes_on_the_results": {"notes": ["With 2% less and more volume (steps of 0.02 in ln V), and the shape and atoms relaxed, the pressure changes by +0.65 and −0.56 GPa, which is a bulk modulus of 30.4 GPa. Each 1% of volume changes a by 0.61%, b by 0.22% and c by 0.26%, and the angles too.", "The r²SCAN gap changes by +4 meV when squeezed and by −1 meV when stretched, so dE/d ln V is −0.13 eV and dE/dP is 4.3 meV per GPa. The two sides differ, so that slope is rough.", "The gap stays direct, so the least direct gap has nearly the same slope.", "A slope of under 1 eV in the volume is within the method's error, so even its sign is unsure."]}, "run_times": {"this_property": ["r²SCAN relaxation in a fixed cell, 9 runs (20 atoms, 120 k-points): from 15 s to 48 s (both of those: 3 steps) on 16 vCPUs (AMD EPYC), summing to 3.8 min.", "r²SCAN single point with band energies, 3 runs (20 atoms, bands at 49 k-points): from 8 s to 12 s (both of those: 36 k-points) on 16 vCPUs (AMD EPYC), summing to 30 s.", "Together these used 68 vCPU-minutes."]}}